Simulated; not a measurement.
{"formula": "K3NaTh2Se6", "space_group": "C2/m", "property": "orbital make-up of the electronic states", "method": {"name": "r²SCAN+rVV10, with Löwdin's projections of the states", "program": "our DFT code", "known_error": "In our tests on 61 crystals, our DFT code and VASP agreed within 0.05 eV on a centre and 1 point on a share nine times in ten, but another choice of orbitals often changes a share by 10 to 60% of itself, and typically moves a centre by 0.1 eV, or by 0.3 for an early metal's d and 0.7 for a metal's p."}, "notes": ["Our DFT code projects the states on free atoms' orbitals, made orthogonal by Löwdin's method, and our own script averages over energy, so counts and shares are approximate.", "A shell's centre is the mean energy of the middle 80% of its filled states, over all its element's atoms, and its marks are the means around their 10% and 90% points. Its count includes its share of the bonds, so a formally empty shell has one too.", "Energies are from the valence-band top, and states are counted down to −12 eV, or −17 for K 3p, Th 6d and Se 4p. A shell may have gaps between its marks, so its centre is a mean and needn't be a level. Weight in a distant band can pull a mark far out, and the centre too.", "The shares of the highest filled and the lowest empty state are means over any states that are degenerate with them. Those within 0.3 eV can differ, since a flatter band nearby can outweigh that state.", "In reality the 5f states of Th are much changed by spin–orbit coupling and by correlation, which are left out, so their figures are only a rough guide.", "The rest of the states lies in shells that aren't named, such as most elements' outer s, or in no orbital, as between the atoms. Most metals' empty p shells aren't projected on, so their neighbours' counts and shares take in part of that weight.", "The d shell of Th is wide enough to take in part of the neighbours' states, so its weight in the filled states can be too high.", "The f shell of Th is empty in the free atom, so its count is mixed in from other states, and its weight in the filled states depends much on the projection.", "r²SCAN puts the empty f levels of Th too low, so their share of the lowest empty states can be too high.", "These states are calculated without spin–orbit coupling, which would split Se 4p, Th 5f and Th 6d.", "The remaining notes are on the crystal's structure and ground state.", "The gap in r²SCAN+rVV10 is typically 20 to 30% too narrow, by our tests."], "structure": {"cell": {"a": 19.61, "b": 4.345, "c": 9.033, "beta": 106.92}, "sites": [["K", "2a", 0, 0, 0], ["K", "4i", 0.3425, 0, 0.6718], ["Na", "2c", 0, 0, 0.5], ["Th", "4i", 0.3399, 0, 0.1806], ["Se", "4i", 0.169, 0, 0.6121], ["Se", "4i", 0.1772, 0, 0.0558], ["Se", "4i", 0.4861, 0, 0.2563]], "relaxed_in": "r²SCAN+rVV10", "starting_structure": "a calculated one from the Alexandria database"}, "values": {"filled_shells": {"K 3p": {"electrons_per_atom": 6.0, "centre_eV": -13.08, "lower_mark_eV": -13.3, "upper_mark_eV": -12.6}, "Th 6d": {"electrons_per_atom": 2.3, "centre_eV": null, "lower_mark_eV": null, "upper_mark_eV": -0.9}, "Th 5f": {"electrons_per_atom": 0.6, "centre_eV": -1.04, "lower_mark_eV": -3.8, "upper_mark_eV": -0.4}, "Se 4p": {"electrons_per_atom": 4.8, "centre_eV": -1.39, "lower_mark_eV": -2.7, "upper_mark_eV": -0.4}}, "shares_within_0.3_eV_of_the_valence_band_top_percent": {"Se 4p": 88, "Th 6d": 6, "Th 5f": 4, "the rest": 2}, "shares_within_0.3_eV_of_the_conduction_band_bottom_percent": {"Th 6d": 65, "Th 5f": 10, "Se 4p": 9, "the rest": 15}, "shares_of_the_highest_filled_state_percent": {"Se 4p": 87, "Th 6d": 9, "Th 5f": 3, "the rest": 1}, "shares_of_the_lowest_empty_state_percent": {"Th 6d": 70, "Se 4p": 8, "Th 5f": 4, "the rest": 18}}, "ground_state": {"method": "r²SCAN+rVV10", "program": "our DFT code", "energy_above_hull_meV_per_atom": 35, "magnetic_order": "none"}, "notes_on_the_results": {"notes": ["Part of Th 6d lies far down, among the s bands, which pull its lower mark down to −10.9 eV, and can pull its centre too, which comes out at −2.86 eV, so neither is given as a value.", "The highest energy at which K 3p holds most of the states is −12.63 eV, and the next band begins 0.35 eV above that."]}, "run_times": {"this_property": ["Our DFT code, r²SCAN+rVV10 single point with density of states (12 atoms, 108 k-points, 1,183-point k-mesh for the density of states): 2.1 min on 16 vCPUs (Intel Xeon)."]}}